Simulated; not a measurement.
{"formula": "Ge2As2Te5", "space_group": "P-3m1", "property": "electric field gradients and quadrupole couplings", "method": {"name": "r²SCAN+rVV10", "program": "dft", "known_error": "In our tests on 74 crystals, 83 quadrupole couplings of various elements lay typically 10% from the measured ones, and within 25% four times in five, though small ones can be far off."}, "notes": ["The gradients are for atoms at rest. Vzz is the tensor's principal value of largest size. A coupling is the size of eQVzz/h, for the isotope's tabulated quadrupole moment Q (Stone, IAEA, INDC(NDS)-0833, 2021). A site's number counts its element's sites in the structure's order.", "Spin–orbit coupling is left out, which can move the gradients at and beside Te. In our tests it moved some heavy elements' by next to nothing, and Bi's in Bi₂Se₃ by over half.", "The remaining notes are on the crystal's structure and ground state.", "The ground state's two gaps alone don't show whether spin–orbit coupling has inverted the bands.", "With spin–orbit coupling a gap in r²SCAN+rVV10 is usually too narrow, unless the bands are inverted, so it needn't be nearer the real one than the gap without."], "caution": "The crystal's structure or ground state is in some doubt; see the notes after the results.", "structure": {"cell": {"a": 4.117, "c": 16.741}, "sites": [["Ge", "2d", "1/3", "2/3", 0.1053], ["As", "2c", 0, 0, 0.3181], ["Te", "1a", 0, 0, 0], ["Te", "2d", "1/3", "2/3", 0.4101], ["Te", "2d", "1/3", "2/3", 0.7925]], "relaxed_in": "r²SCAN+rVV10", "starting_structure": "a calculated one from the Materials Project"}, "values": {"sites": {"Ge": {"Vzz_1e21_V_per_m2": 0.54, "asymmetry": 0.0, "isotope": "73Ge", "quadrupole_coupling_size_MHz": 2.55, "highest_NQR_line_MHz": 0.425}, "As": {"Vzz_1e21_V_per_m2": -0.3, "asymmetry": 0.0, "Vzz_axis": "along c", "isotope": "75As", "quadrupole_coupling_size_MHz": 2.27, "highest_NQR_line_MHz": 1.13}, "Te1": {"Vzz_1e21_V_per_m2": 4.3, "asymmetry": 0.0}, "Te2": {"Vzz_1e21_V_per_m2": -10.7, "asymmetry": 0.0}, "Te3": {"Vzz_1e21_V_per_m2": 5.89, "asymmetry": 0.0}}}, "ground_state": {"method": "r²SCAN+rVV10", "program": "dft", "energy_above_hull_meV_per_atom": 30, "magnetic_order": "none"}, "notes_on_the_results": {"notes": ["By Löwdin's projections, As's p orbital along the axis of Vzz holds 1.01 electrons, and the two across it 1.01 each on average. These counts move charge from anions to cations, so they compare only between sites with like neighbours, and to about 0.03 electron. So small an imbalance says little about the gradient.", "The remaining notes are on the crystal's structure and ground state.", "In r²SCAN+rVV10, a gap as narrow as this crystal's is often half the real one, or less."]}, "run_times": {"this_property": ["r²SCAN+rVV10 single point with electric field gradients (9 atoms, 225 k-points): 11 s on 4 vCPUs (AMD EPYC).", "r²SCAN+rVV10 single point (9 atoms, 225 k-points): 17 s on 4 vCPUs (AMD EPYC).", "Together these used 1.9 vCPU-minutes."]}}